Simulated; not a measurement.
{"formula": "As2Te2S", "space_group": "R-3m", "property": "vacancy", "of": {"defect": "S vacancy", "charge": 0}, "method": {"name": "r²SCAN+rVV10 supercell, relaxed in a fixed cell", "program": "dft", "known_error": "In 25 pure metals the vacancy's energy was 0.3 eV from the measured one on average and up to 1.1 eV off, and five vacancies other than O's in compounds with a gap were 0.2 to 1.1 eV too low; no alloy or metallic compound was checked, and of magnetic compounds only two oxides, whose O vacancies were 0.3 and 0.9 eV too high."}, "notes": ["It is in a supercell of 60 atoms that repeats every 11.7 Å.", "In the compound the chemical potential of S is at most its element's, and wherever it is lower, the vacancy costs less by as much.", "Only the neutral defect was calculated, though in a crystal with a gap a charged one may cost less.", "The values leave out spin–orbit coupling.", "The remaining notes are on the crystal's structure and ground state.", "Without spin–orbit coupling, a narrow gap in r²SCAN+rVV10 of a compound of Sb, Te, Hg or Tl can be too wide as well as too narrow.", "With spin–orbit coupling a gap in r²SCAN+rVV10 is usually too narrow, so it needn't be nearer the real one than the gap without."], "caution": "Some of these results are doubtful; see the notes after them.", "structure": {"cell": {"a": 3.903, "c": 29.137}, "sites": [["As", "6c", 0, 0, 0.3868], ["Te", "6c", 0, 0, 0.224], ["S", "3a", 0, 0, 0]], "relaxed_in": "r²SCAN+rVV10", "starting_structure": "a calculated one from the Alexandria database"}, "values": {"formation_energy_with_its_atom_put_in_its_element_eV": 1.85, "element_as": "orthorhombic S₈ (space group Fddd)", "change_of_net_moment_muB": 0.0}, "ground_state": {"method": "r²SCAN+rVV10", "program": "dft", "energy_above_hull_meV_per_atom": 31, "magnetic_order": "none"}, "notes_on_the_results": {"notes": ["With no atom moved, it would take 1.89 eV in a run without spin, and perhaps far less with spin.", "Relaxing moves the nearest atoms: 6 As by 0.04 Å inwards on average.", "The crystal's gap in r²SCAN+rVV10 is 0.76 eV, and the vacancy leaves 2.0 electrons in levels about 0.2 eV under the conduction band. In so small a cell, the vacancy's energy can lie 0.5 eV from a lone one's.", "A learned potential (PET-OMat) gave DFT its first guess, and found no other low minimum by pushing the atoms around this vacancy."]}, "run_times": {"this_property": ["The learned potential PET-OMat, relaxations of a supercell with a vacancy (59 atoms, 1 defect position): 32 s on 16 vCPUs (AMD EPYC).", "r²SCAN+rVV10 relaxation in a fixed cell, 2 runs (8 k-points): 49 s (59 atoms, 7 steps) and 54 s (60 atoms, 5 steps) on 16 vCPUs (Intel Xeon).", "r²SCAN+rVV10 single point, 4 runs (59 atoms): from 19 s (8 k-points) to 48 s (8 k-points, spin-polarised) on 16 vCPUs (Intel Xeon), summing to 2.3 min.", "r²SCAN+rVV10 single point, 2 runs (5 atoms): 4 s (96 k-points) and 13 s (360 k-points) on 4 vCPUs (AMD EPYC).", "Together these used 74 vCPU-minutes.", "Its runs, timed or not, include those on the perfect crystal, but not any shared ones behind its element's energy."]}}